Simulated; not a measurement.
{"formula": "Fe2B", "space_group": "Fddd", "property": "magnetic ground state among collinear orders", "method": {"name": "r²SCAN", "program": "dft", "known_error": "On metals of V to Ni other than oxides and halides in our tests, it told rightly whether a magnet has a net moment or is an antiferromagnet in 82 of 96, made strong magnets' net moments 14% too large on average, and gave moments to 13 of 22 that have no magnetic order. Its competing phases and elements may have used one too. Put on one zero, their energies agreed within 0.13 meV per atom in nine of ten, but about one magnetic run in fifty ended in another state."}, "notes": ["The moments are spins alone, and a site's is that within a sphere whose radius is about 0.4 of its atom's shortest bond.", "A label such as Fe1 counts that element's sites, in the structure's order.", "Moments that are too large can reverse the polarisation's sign, as they do in iron.", "r²SCAN puts the magnetic metals Cr, Fe and Co too low in energy beside many of their compounds, so one that has been made can seem unstable, most of all where that element is among its competing phases.", "In our tests r²SCAN made most magnetic metals' net moments too large, a few by over half. A weak moment can be several times too large, and even a large one may not be real."], "caution": "Some of these results are doubtful; see the notes after them.", "structure": {"origin_choice": 2, "cell": {"a": 4.178, "b": 7.263, "c": 14.507}, "sites": [["Fe", "16f", 0.125, 0.2912, 0.125], ["Fe", "16g", 0.125, 0.125, 0.5418], ["B", "16g", 0.125, 0.125, -0.0001]], "relaxed_in": "r²SCAN", "starting_structure": "a calculated one from the Alexandria database"}, "values": {"magnetic_order": "ferromagnetic", "kind_of_order_is_decided_in_this_method": true, "net_moment_μB_per_formula_unit": 4.71, "magnetisation_T": 2.0, "site_moments_μB": {"Fe1": 2.49, "Fe2": 2.47, "B": -0.16}, "spin_polarisation_at_fermi_level_percent": -53, "list_of_orders": [{"order": "parallel spins", "energy_meV_per_magnetic_atom": 0}, {"order": "spins opposed in none of the Fe1–Fe1 pairs at 2.42 Å, 2/3 of the Fe2–Fe2 pairs at 2.42 Å and 1/4 of the Fe1–Fe2 pairs at 2.70 Å", "energy_meV_per_magnetic_atom": 175}, {"order": "spins opposed in 2/3 of the Fe1–Fe1 pairs at 2.42 Å, 1/3 of the Fe2–Fe2 pairs at 2.42 Å and 3/8 of the Fe1–Fe2 pairs at 2.70 Å", "energy_meV_per_magnetic_atom": 226}, {"order": "spins opposed in all of the Fe1–Fe1 pairs at 2.42 Å, 1/3 of the Fe2–Fe2 pairs at 2.42 Å and half of the Fe1–Fe2 pairs at 2.70 Å", "energy_meV_per_magnetic_atom": 332}]}, "measured": ["Measured on Fe2B (I4/mcm): net moment 1.27 μB/atom (at a low temperature, by magnetometry, on a single crystal).", "Measured on Fe2B (I4/mcm): saturation magnetisation 1.51 T (293 K).", "Measured on Fe2B (I4/mcm): saturation moment per atom 1.27 μB (0 K, absolute saturation).", "Measured on Fe2B (CuAl2 type, I4/mcm): saturation moment per atom 1.27 μB."], "ground_state": {"method": "r²SCAN", "program": "dft", "energy_above_hull_meV_per_atom": 6}, "notes_on_the_results": {"notes": ["By their coarse meshes of k-points, the list's energies can be several meV off.", "The polarisation is averaged over about 0.1 eV, and is negative since it favours the minority spin.", "The crystal lies 6 meV per atom above another structure of this formula, a measured one (COD 1511153) in space group I4/mcm.", "This is the lowest state found from 15 collinear starts. The list's distances and energies, per Fe, are from rougher runs with fewer k-points, on the structure relaxed from parallel spins. With the two compared states relaxed and with the full k-points, the best other state lies 158 meV per Fe higher. The list leaves out further states, from +233 up."]}}